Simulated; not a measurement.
{"formula": "(I2)(AsF6)", "space_group": "C2/m", "property": "effective masses", "method": {"name": "r²SCAN+rVV10 without spin–orbit coupling or phonons, as the bare bands' conductivity masses, averaged over each edge's carriers at 300 K", "program": "The DFT code and BoltzTraP2 26.3.1", "known_error": "We have no test on crystals of molecules or on bands as narrow as its electrons', whose masses depend strongly on the functional, and whose real carriers often hop as small polarons."}, "notes": ["A carrier's mass is the harmonic mean over directions.", "The distance to the next band is the least at one k-point, among the states within 0.1 eV of the edge.", "Values are capped at 50 mₑ. A heavier mass is only rough, and the interpolation's noise can make it far too light.", "Coordinates of k are in the reciprocal axes of the conventional cell."], "caution": "Some of these results are doubtful; see the notes after them.", "values": {"electron_mass_mₑ": 17, "electron_masses_by_direction_mₑ": {"along b": 6.1, "at 2° from [10−1]": "over 50", "at 25° from the normal to the ab plane": "over 50"}, "electron_density_of_states_mass_mₑ": 18, "effective_density_of_conduction_states_at_300_K_per_cm3": 1.9e+21, "conduction_bottom_at": "near k = (0, 0.5, 0.49)", "distance_to_the_next_conduction_band_eV": 1.22, "hole_mass_mₑ": 1.9, "hole_masses_by_direction_mₑ": {"at 6° from c": 1.1, "at 6° from the normal to the bc plane": 2.5, "along b": 3.6}, "hole_density_of_states_mass_mₑ": 1.9, "effective_density_of_valence_states_at_300_K_per_cm3": 6.7e+19, "valence_top_at": "zone-boundary point k = (0, 0, 0.5)", "distance_to_the_next_valence_band_eV": 0.61}, "structure": {"cell": {"a": 11.913, "b": 10.005, "c": 5.933, "beta": 105.22}, "sites": [["As", "4i", 0.1902, 0, 0.44], ["I", "8j", 0.0794, 0.3377, 0.8861], ["F", "4i", 0.0463, 0, 0.2855], ["F", "4i", 0.3389, 0, 0.5806], ["F", "8j", 0.1671, 0.1237, 0.6261], ["F", "8j", 0.2191, 0.1227, 0.2502]], "relaxed_in": "r²SCAN+rVV10", "starting_structure": "a calculated one from the Materials Project"}, "ground_state": {"method": "r²SCAN+rVV10", "program": "dft", "energy_above_hull_meV_per_atom": 6, "magnetic_order": "none"}, "notes_on_the_results": {"notes": ["Electrons, whose edge lies at a point near k = (0, 0.5, 0.49): 6.14 mₑ along b, 70 at 2° from [10−1] and 290 at 25° from the normal to the ab plane, with a harmonic mean of 16.6. Their density-of-states mass, with all bands and valleys, is 17.8 mₑ. At the edge's own wavevector, the next band lies 1.43 eV higher. Among the states within 0.1 eV of the edge, that vertical distance falls to about 1.22 eV.", "The gap of these bands, 0.58 eV, is well under HSE06's with spin–orbit coupling, 1.20, so their edges may be other states than the real ones, or have other shapes.", "The remaining notes are on the crystal's structure and ground state.", "The crystal lies 6 meV per atom above another structure of this formula, one built by analogy with a form of SbI₂F₆, in space group P-1.", "In our tests on crystals of molecules, so narrow a gap in r²SCAN+rVV10 was typically 25 to 40% narrower than HSE06's, which may itself be too narrow."]}, "run_times": {"this_property": ["r²SCAN+rVV10 single point with band energies, 6 runs (18 atoms, 75 k-points): from 6 s (bands at 1 k-point) to 40 s (bands at 258 k-points) on 16 vCPUs, summing to 2.2 min.", "BoltzTraP2, band interpolation and Boltzmann transport (18 atoms, 2 bands, 454 irreducible k-points): 3 s on 4 vCPUs (AMD EPYC).", "Together these used 36 vCPU-minutes."]}}